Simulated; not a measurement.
{"formula": "Cd", "space_group": "P6_3/mmc", "property": "relaxed structure and ground state", "method": {"name": "PBE0", "program": "dft", "in_general": "The crystal is relaxed with density functional theory in a plane-wave PAW code, using PBE0, a hybrid functional with a quarter of exact exchange, with spin. DFT starts from a learned potential's guess (PET-MAD or PET-OMat) where that lies near the starting structure, and from the starting structure too where the guess goes far. A few collinear magnetic orders are tried wherever a moment survives, and the relaxation keeps the starting symmetry unless such an order lowers it. All this is at 0 K, for perfectly ordered crystals, without zero-point energy, spin–orbit coupling, a Hubbard U or long-range dispersion forces. Here r²SCAN relaxes each crystal first and searches its magnetic orders. PBE0 then relaxes it again on a coarser k-mesh, and its energy is corrected to the usual mesh by the change that r²SCAN shows between the two. In HSE06, where we tested it, that leaves an error of about 2 meV per atom in an insulator, and up to 20 in a metal. Where both functionals give a crystal no moments and a gap of over 0.15 eV, and r²SCAN shows that the coarser mesh displaces its structure, that is corrected in the same way."}, "notes": ["PBE0 began from r²SCAN's result, and ran on a coarser k-mesh. Its energy is corrected to the usual mesh by the change that r²SCAN shows between the two, which in a metal leaves it uncertain by 5 to 20 meV per atom."], "structure": {"cell": {"a": 3.017, "c": 5.571}, "sites": [["Cd", "2c", "1/3", "2/3", 0.25]], "relaxed_in": "PBE0", "starting_structure": "a measured one from the Crystallography Open Database", "before_relaxation": {"space_group": "P6_3/mmc", "cell": {"a": 2.979, "c": 5.618}, "sites": [["Cd", "2c", "1/3", "2/3", 0.25]]}}, "values": {"volume_Å3_per_atom": 21.95, "density_g_per_cm3": 8.5, "formation_energy_eV_per_atom": 0.0, "band_gap_eV": 0.0, "magnetic_order": "none"}, "measured": ["Measured at an unlisted temperature: a = 2.979 Å and c = 5.618 Å (Wyckoff, Crystal Structures, volume 1, 1963; COD 9008490). The relaxed volume is 1.7% larger."], "notes_on_the_results": {"notes": ["Relaxed Cd: space group P6_3/mmc, 2 atoms in the primitive cell, 21.95 Å³ per atom, 8.50 g/cm³", "Neighbours: Cd has 12 Cd (6 at 3.02 and 6 at 3.29 Å) [anticuboctahedron].", "Formation energy: 0.000 eV per atom, from hcp Cd (space group P6_3/mmc).", "Magnetism: no moments. No lower state with moments came from a search in r²SCAN.", "r²SCAN had relaxed the crystal to 22.12 Å³ per atom.", "Band gap (PBE0): none, so it is a metal."]}, "run_times": {"this_calculation": ["r²SCAN single point, 5 runs (2 atoms): from 1 s (1,183 k-points) to 10 s (1,372 k-points, spin-polarised, light settings) on 4 vCPUs, summing to 21 s.", "r²SCAN relaxation, 2 runs (2 atoms, 9 steps): 37 s (2,601 k-points) and 58 s (5,819 k-points) on 4 vCPUs (Intel Xeon).", "PBE0 relaxation (2 atoms, 1,183 k-points, 9 steps): 3.2 min on 16 vCPUs (AMD EPYC).", "Together these used 58 vCPU-minutes."]}}